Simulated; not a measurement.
{"formula": "LiSb3O8", "space_group": "P2_1/c", "property": "refractive index and optical absorption", "method": {"name": "r²SCAN by independent particles, moved to HSE06's gap, without excitons, local fields, phonons or spin–orbit coupling", "program": "dft", "known_error": "In our tests on 54 crystals with direct gaps over 1.2 eV, it missed the refractive index measured below the gap by 3% on average, while Abbe numbers were about a quarter too high, and absorption near the edge was often only half the measured."}, "notes": ["If p, d or f levels of Sb form a band edge, spin–orbit coupling mixes them, which can brighten a weak or forbidden transition, though not one that parity forbids, and can shrink the spread between polarisations.", "The onsets share the error of HSE06's gap. In our tests on 31 oxides and halides of Zn, Cd, Ga, In, Ge, Sn or Sb, HSE06's gap was nearly always narrower than the measured one, by 0.55 eV on average.", "The remaining notes are on the crystal's structure and ground state.", "The gap in r²SCAN is typically 20 to 30% too narrow, by our tests."], "structure": {"cell": {"a": 5.624, "b": 4.721, "c": 10.3, "beta": 96.45}, "sites": [["Li", "2a", 0, 0, 0], ["Sb", "2d", 0.5, 0, 0.5], ["Sb", "4e", 0.2367, 0.0211, 0.7513], ["O", "4e", 0.0139, 0.1903, 0.1764], ["O", "4e", 0.2352, 0.6687, 0.0815], ["O", "4e", 0.2825, 0.2063, 0.9205], ["O", "4e", 0.4785, 0.7176, 0.8259]], "relaxed_in": "r²SCAN", "starting_structure": "a measured one from the Crystallography Open Database"}, "values": {"refractive_index_at_long_wavelengths": 1.93, "electronic_permittivity": 3.73, "refractive_index_at_589_nm": 1.97, "refractive_index_at_589_nm_by_polarisation": {"at 32° from a": 1.94, "along b": 1.95, "at 25° from c": 2.02}, "birefringence_at_long_wavelengths": 0.082, "birefringence_at_589_nm": 0.08, "abbe_number": 31, "onset_of_direct_absorption_at_1_per_μm_eV": 3.74, "onset_above_band_gap_eV": 0.7, "onset_of_direct_absorption_at_10_per_μm_eV": 4.72, "direct_absorption_at_589_nm_per_μm": 0, "efficiency_of_an_ideal_solar_cell_0.5_μm_thick_by_direct_absorption_percent": 0.6}, "ground_state": {"method": "r²SCAN", "program": "dft", "energy_above_hull_meV_per_atom": 0, "magnetic_order": "none"}, "notes_on_the_results": {"notes": ["Every transition is moved up by 1.07 eV, which makes the least direct gap 3.04 eV, as in HSE06. That is also its band gap.", "The transition across r²SCAN's least direct gap, at Γ, is forbidden or nearly so: its Kane energy 2|p|²/m is under 0.01 eV. The first transition at that point whose mean Kane energy is 1 eV or more lies 0.67 eV higher.", "Direct absorption that is under 1 per μm, but can still matter in a thick piece, begins at the least direct gap of 3.04 eV.", "Some polarisation reaches 1 per μm at 3.62 eV, and at 4.42 eV all of them do, a spread of 0.80 eV. The first polarisation lies along b and the last at 23° from c, 90° apart.", "Up to 10 eV, the mean ε₂, smoothed, has a peak of 2.6 at 8.2 eV.", "Sunlight (AM1.5G) offers 1.6 mA/cm² above the band gap of 3.04 eV, of which a film 500 nm thick on a mirror, with no reflection at its front, absorbs 0.2. With only the radiative loss of a perfect absorber with that gap, a film's efficiency would be 0.6%."]}, "run_times": {"this_property": ["HSE06 single point with band energies (24 atoms, 32 k-points, bands at 3 k-points): 43 s on 16 vCPUs (AMD EPYC).", "r²SCAN single point with independent-particle optics, 2 runs (24 atoms, 60 k-points): 45 s (1 k-point for the optics, 33 empty bands) and 19 min (63 empty bands) on 4 vCPUs (AMD EPYC).", "Together these used 90 vCPU-minutes."]}}